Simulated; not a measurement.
{"property": "hyperfine couplings of a paramagnetic defect, as ESR and ENDOR would see them", "host": "wurtzite GaN", "formula": "GaN", "defect": "In on a site of Ga next to a vacancy of Ga", "symbol": "In_Ga–v_Ga", "charge": -1, "spin_S": "1", "method": "Every coupling is calculated by DFT, and not measured, in the plane-wave PAW program VASP 6.6.1 (a patched build), with the tensors as in Szász, Hornos, Marsman and Gali (Phys. Rev. B 88, 075202). Each is under its method's name: the screened hybrid HSE06; DD-PBE0, an unscreened hybrid with a share of 1/ε∞ = 0.184 of exact exchange (with ε∞ from r²SCAN in our DFT code); the meta-GGA r²SCAN; or the GGA PBEsol. With less exact exchange a trapped carrier tends to spread further. The cell has 156 sites, on r²SCAN's lattice from our DFT code, with the Γ point alone, a cutoff of 405 eV and the PAW files Ga_d_GW, In_d and N. The starting structure and the spin came from an earlier search over sites, shapes and spins, in r²SCAN and HSE06 in our DFT code. HSE06 relaxed it at that spin, aiming at forces under 0.05 eV/Å. Each method was then made self-consistent at that one structure and spin, from HSE06's orbitals. To show the one k-point's error, which is probably smaller in the hybrids, PBEsol was also run on a 2×2×2 Monkhorst–Pack mesh. The contact term includes VASP's perturbative term for the core's polarisation at N, which VASP finds with a GGA's potential in every method. It leaves out the frozen core's polarisation at Ga and In. No zero-field splitting is given, since this method can't give one for spins on heavier atoms or on separate anions. The calculation is scalar-relativistic, with no spin–orbit coupling, and so has no g shift and no orbital term. It has no vibrations either. Nuclear spins, moments and abundances are from EasySpin's table, after Stone (IAEA INDC(NDS)-0658 and 0650).", "lab_check": "For nuclei other than transition-metal guests' own, the method passed its check against 73 measured couplings of 45 centres: HSE06's median error in a coupling's size was 7%, with 65 within 30%. DD-PBE0's was 7%, r²SCAN's 10% and PBEsol's 19%. HSE06's median error in 16 measured quadrupole couplings' sizes was 8%, and 58 of 71 centres had the point group of their source's model. Signs weren't checked, and many of the measured values were read from abstracts or from others' tables. Another 8 measured centres have no finished calculation.", "known_error": "In tests in HSE06 on a few centres, the largest coupling of the atom with the most spin changed by up to 7% in a cell twice as large (5 centres, in SiC, AlN, Si₃N₄ and HfO₂), by up to 3% with a higher cutoff and finer grids (9 centres), and by under 1% when relaxed further (10). In the first two of those tests, weaker couplings changed by up to 11% and 6%. All of those were at the Γ point. For five more centres in smaller cells of InGaZnO₄, In₂O₃ and ZnO, three of them at a mean-value point, the higher cutoff and finer grids changed none by over 4%. In narrower gaps the spin reaches further, and the errors are larger: for Se⁺ in Si, in PBEsol, 512 sites on a mesh changed the nearest Si's coupling by about 20%, and a weaker one by over a factor of two. Each PAW file was tested on a few small radicals or free ions, against all-electron X2C in PySCF in the same functional, with the coupling's operator by our own code. Each isotope below has VASP's error in a for the worst test with s-like spin, and for the worst with pure p or d spin, whose a comes from polarisation alone, where there was such a test. Those errors are percentages of the all-electron HSE06 value, and a positive one lies on the side away from zero. With p or d spin, much of r²SCAN's and PBEsol's difference from HSE06 in a is this error in the core's treatment, so b and the atoms' spins compare the functionals more fairly. The field gradients weren't tested in that way. Quadrupole couplings of B, Zn, Ga, Ge and In may be somewhat off. Searching 61 defects again, with three times the random moves, found a lower state at 7 of their 183 stable charges (4%).", "definitions": "Couplings are for H = S·A·I, with the state's whole spin S, and include the sign of the isotope's magnetic moment. The isotropic part a is the contact term. The axial part b is half of the dipolar principal value of largest size, so an axial tensor has a + 2b along its axis and a − b across it. At g = 2, 28.0 MHz splits a line by 1 mT. Vzz is the electric field gradient's principal value of largest size, and η is |Vxx − Vyy|/|Vzz|. In the methods other than HSE06, b and Vzz are from the principal values whose axes lie nearest to HSE06's. An atom's spin is the net spin, in electrons, of all the space that is nearer to it than to any other atom, so a vacancy's is shared among its neighbours. The parts by angular momentum are those within its PAW sphere, which misses much of a diffuse orbital and can take in some of a neighbour's. Places are in Å from the defect's middle. They and the axes are in the Cartesian frame of the primitive cell below. A small v is a vacancy.", "structure_in_HSE06": {"in_words": "One In lies on a 4-fold site of Ga, with 4 N at 2.04 to 2.19 Å. A 4-fold site of Ga is empty, 2.99 Å from the In.", "atoms_as_element_x_y_z_spin": ["In 0.75 -0.44 1.22 0.00", "N -0.96 0.56 0.72 0.10", "N 0.98 -0.56 -1.87 0.04", "N 2.57 0.51 0.68 0.00", "N 0.84 -2.48 0.68 0.00", "N 0.83 -0.48 3.41 0.00", "N -0.76 2.52 -1.93 0.84", "N -2.57 -0.60 -1.94 0.84"]}, "spin_on_all_atoms_by_element": {"HSE06": {"Ga": -0.03, "In": 0.0, "N": 2.03}, "DD-PBE0": {"Ga": -0.02, "In": 0.0, "N": 2.02}, "r²SCAN": {"Ga": -0.04, "In": 0.0, "N": 2.04}, "PBEsol": {"Ga": 0.01, "In": 0.0, "N": 1.99}, "PBEsol on the mesh": {"Ga": 0.01, "In": 0.0, "N": 1.99}}, "isotopes": {"¹¹⁵In": {"I": "9/2", "γ/2π_MHz/T": 9.386, "Q_barn": 0.77, "natural_abundance_percent": 95.71, "tests_on_radicals": {"with s-like spin": {"all_electron_a_in_HSE06_MHz": 3007, "VASP's_error_percent": {"HSE06": -3, "r²SCAN": 0, "PBEsol": 1}}, "with pure p spin": {"all_electron_a_in_HSE06_MHz": -489, "VASP's_error_percent": {"HSE06": -3, "r²SCAN": 2, "PBEsol": -2}}, "VASP's_error_in_b_in_HSE06_percent": 0}}, "¹⁴N": {"I": "1", "γ/2π_MHz/T": 3.078, "Q_barn": 0.02044, "natural_abundance_percent": 99.632, "tests_on_radicals": {"with s-like spin": {"all_electron_a_in_HSE06_MHz": 127, "VASP's_error_percent": {"HSE06": 2, "r²SCAN": 13, "PBEsol": 5}}, "with pure p spin": {"all_electron_a_in_HSE06_MHz": 26.2, "VASP's_error_percent": {"HSE06": 6, "r²SCAN": 67, "PBEsol": 22}}, "VASP's_error_in_b_in_HSE06_percent": 3}}, "⁶⁹Ga": {"I": "3/2", "γ/2π_MHz/T": 10.248, "Q_barn": 0.171, "natural_abundance_percent": 60.108, "tests_on_radicals": {"with s-like spin": {"all_electron_a_in_HSE06_MHz": 1783, "VASP's_error_percent": {"HSE06": -1, "r²SCAN": -3, "PBEsol": 0}}, "with pure p spin": {"all_electron_a_in_HSE06_MHz": -310, "VASP's_error_percent": {"HSE06": 22, "r²SCAN": 31, "PBEsol": 5}}, "VASP's_error_in_b_in_HSE06_percent": -2}}}, "about_the_shells": "No symmetry was imposed on the runs. The approximate point group has those of the crystal's operations that keep the nearby atoms within 0.07 Å (0.2 Å in a flexible network, if its bonds match), and the main spins and their couplings within 15%, in HSE06 or on a mesh if one was run. Spins and tensors are averaged over it, since the supercell and its k-point often have less symmetry than the defect. Where they split like nuclei by more than that, the group found is too low. A shell is the nuclei of one element that lie about as far from the defect's middle and whose principal values match within about 5% of the largest, by symmetry or by chance. Its values are their mean, and its place, neighbours and axis are those of one of them. Only the defect's own atoms, those with the most spin and the most strongly coupled are given, and none that lies nearly as close to the defect's image in the next cell. The values are for one frozen structure, whose spin can be gathered on fewer atoms than ESR finds. A real centre that hops or tunnels between like distortions shows their average, and one on another of the host's sites may differ.", "approximate_point_group": "Cs", "shells": [{"nucleus": "¹¹⁵In", "count": 1, "role": "the defect's own", "place_Å": "0.75 -0.44 1.22", "from_the_nearest_atom_with_the_most_spin_Å": 4.57, "neighbours": "4 N at 2.04 to 2.19 Å", "spin_on_each_atom": {"HSE06": 0.001, "DD-PBE0": 0.001, "r²SCAN": 0.001, "PBEsol": 0.004, "PBEsol on the mesh": 0.004}, "spin_in_its_sphere_in_HSE06": {"s": -0.001, "d": 0.002}, "isotropic_a_MHz": {"HSE06": -17.8, "DD-PBE0": -20.2, "r²SCAN": -27.2, "PBEsol": -25.7, "PBEsol on the mesh": -25.3}, "axial_b_MHz": {"HSE06": 0.95, "DD-PBE0": 1.24, "r²SCAN": 1.37, "PBEsol": 2.23, "PBEsol on the mesh": 2.13}, "principal_values_in_HSE06_MHz": [-18.9, -18.7, -15.9], "axis_of_b_in_HSE06": "0.85 -0.49 -0.22", "quadrupole_coupling_eQVzz/h_MHz": {"HSE06": -242, "DD-PBE0": -234, "r²SCAN": -223, "PBEsol": -211, "PBEsol on the mesh": -211}, "η_in_HSE06": 0.81}, {"nucleus": "¹⁴N", "count": 2, "role": "the one with the most spin in HSE06", "place_Å": "-0.76 2.52 -1.93", "neighbours": "3 Ga at 1.92 to 1.93 Å", "spin_on_each_atom": {"HSE06": 0.835, "DD-PBE0": 0.802, "r²SCAN": 0.776, "PBEsol": 0.641, "PBEsol on the mesh": 0.642}, "spin_in_its_sphere_in_HSE06": {"s": 0.024, "p": 0.534}, "isotropic_a_MHz": {"HSE06": 19.1, "DD-PBE0": 17.4, "r²SCAN": 30.1, "PBEsol": 12.5, "PBEsol on the mesh": 12.7}, "core's_part_of_a_in_HSE06_MHz": -19.4, "axial_b_MHz": {"HSE06": 19.0, "DD-PBE0": 18.4, "r²SCAN": 18.0, "PBEsol": 14.5, "PBEsol on the mesh": 14.5}, "principal_values_in_HSE06_MHz": [57.2, 0.12, -0.04], "axis_of_b_in_HSE06": "0.00 0.94 -0.34", "quadrupole_coupling_eQVzz/h_MHz": {"HSE06": 4.03, "DD-PBE0": 3.77, "r²SCAN": 3.5, "PBEsol": 2.33, "PBEsol on the mesh": 2.35}, "η_in_HSE06": 0.04}, {"nucleus": "⁶⁹Ga", "count": 2, "place_Å": "-2.39 3.20 -1.18", "from_the_nearest_atom_with_the_most_spin_Å": 1.92, "neighbours": "4 N at 1.92 to 1.95 Å", "spin_on_each_atom": {"HSE06": -0.005, "DD-PBE0": -0.005, "r²SCAN": -0.007, "PBEsol": -0.002, "PBEsol on the mesh": -0.002}, "spin_in_its_sphere_in_HSE06": {"s": -0.006, "p": -0.011, "d": 0.009}, "isotropic_a_MHz": {"HSE06": -51.2, "DD-PBE0": -48.6, "r²SCAN": -51.2, "PBEsol": -40.9, "PBEsol on the mesh": -40.1}, "axial_b_MHz": {"HSE06": 0.52, "DD-PBE0": 0.45, "r²SCAN": 0.55, "PBEsol": 0.65, "PBEsol on the mesh": 0.62}, "principal_values_in_HSE06_MHz": [-51.9, -51.5, -50.2], "axis_of_b_in_HSE06": "0.52 0.68 -0.52", "quadrupole_coupling_eQVzz/h_MHz": {"HSE06": 11.8, "DD-PBE0": 11.7, "r²SCAN": 11.5, "PBEsol": 11.4, "PBEsol on the mesh": 11.3}, "η_in_HSE06": 0.37}, {"nucleus": "⁶⁹Ga", "count": 2, "place_Å": "0.89 3.18 -1.19", "from_the_nearest_atom_with_the_most_spin_Å": 1.92, "neighbours": "4 N at 1.92 to 1.96 Å", "spin_on_each_atom": {"HSE06": -0.005, "DD-PBE0": -0.005, "r²SCAN": -0.007, "PBEsol": -0.002, "PBEsol on the mesh": -0.002}, "spin_in_its_sphere_in_HSE06": {"s": -0.006, "p": -0.011, "d": 0.009}, "isotropic_a_MHz": {"HSE06": -51.1, "DD-PBE0": -48.6, "r²SCAN": -51.5, "PBEsol": -41.4, "PBEsol on the mesh": -39.6}, "axial_b_MHz": {"HSE06": 0.45, "DD-PBE0": 0.39, "r²SCAN": 0.48, "PBEsol": 0.59, "PBEsol on the mesh": 0.58}, "principal_values_in_HSE06_MHz": [-51.6, -51.4, -50.2], "axis_of_b_in_HSE06": "-0.47 0.70 -0.53", "quadrupole_coupling_eQVzz/h_MHz": {"HSE06": 13.2, "DD-PBE0": 13.1, "r²SCAN": 12.8, "PBEsol": 12.7, "PBEsol on the mesh": 12.5}, "η_in_HSE06": 0.25}, {"nucleus": "⁶⁹Ga", "count": 2, "place_Å": "-0.74 2.25 -3.84", "from_the_nearest_atom_with_the_most_spin_Å": 1.93, "neighbours": "4 N at 1.92 to 1.95 Å", "spin_on_each_atom": {"HSE06": -0.002, "DD-PBE0": -0.001, "r²SCAN": -0.004, "PBEsol": 0.001, "PBEsol on the mesh": 0.001}, "spin_in_its_sphere_in_HSE06": {"s": -0.005, "p": -0.01, "d": 0.01}, "isotropic_a_MHz": {"HSE06": -48.3, "DD-PBE0": -45.9, "r²SCAN": -49.3, "PBEsol": -38.9, "PBEsol on the mesh": -38.3}, "axial_b_MHz": {"HSE06": 1.77, "DD-PBE0": 1.74, "r²SCAN": 1.64, "PBEsol": 1.65, "PBEsol on the mesh": 1.64}, "principal_values_in_HSE06_MHz": [-50.8, -49.3, -44.8], "axis_of_b_in_HSE06": "0.01 0.81 0.58", "quadrupole_coupling_eQVzz/h_MHz": {"HSE06": -9.59, "DD-PBE0": -9.56, "r²SCAN": -9.34, "PBEsol": -9.63, "PBEsol on the mesh": -9.62}, "η_in_HSE06": 0.98}, {"nucleus": "¹⁴N", "count": 1, "place_Å": "-0.96 0.56 0.72", "from_the_nearest_atom_with_the_most_spin_Å": 3.3, "neighbours": "2 Ga at 1.85 Å and 1 In at 2.04 Å", "spin_on_each_atom": {"HSE06": 0.104, "DD-PBE0": 0.13, "r²SCAN": 0.15, "PBEsol": 0.198, "PBEsol on the mesh": 0.203}, "spin_in_its_sphere_in_HSE06": {"s": 0.007, "p": 0.074}, "isotropic_a_MHz": {"HSE06": 7.92, "DD-PBE0": 8.42, "r²SCAN": 10.5, "PBEsol": 8.47, "PBEsol on the mesh": 8.66}, "core's_part_of_a_in_HSE06_MHz": -2.61, "axial_b_MHz": {"HSE06": 2.46, "DD-PBE0": 3.02, "r²SCAN": 3.43, "PBEsol": 4.18, "PBEsol on the mesh": 4.33}, "principal_values_in_HSE06_MHz": [12.8, 5.69, 5.21], "axis_of_b_in_HSE06": "0.19 -0.11 0.97", "quadrupole_coupling_eQVzz/h_MHz": {"HSE06": -1.34, "DD-PBE0": -1.23, "r²SCAN": -1.13, "PBEsol": -1.12, "PBEsol on the mesh": -1.04}, "η_in_HSE06": 0.12}, {"nucleus": "⁶⁹Ga", "count": 2, "place_Å": "-0.80 2.28 1.36", "from_the_nearest_atom_with_the_most_spin_Å": 3.3, "neighbours": "4 N at 1.85 to 1.98 Å", "spin_on_each_atom": {"HSE06": -0.001, "DD-PBE0": -0.001, "r²SCAN": -0.001, "PBEsol": 0.001, "PBEsol on the mesh": 0.001}, "spin_in_its_sphere_in_HSE06": {"s": -0.001, "p": -0.001, "d": 0.001}, "isotropic_a_MHz": {"HSE06": -7.13, "DD-PBE0": -8.28, "r²SCAN": -11.5, "PBEsol": -11.9, "PBEsol on the mesh": -12.0}, "axial_b_MHz": {"HSE06": 0.33, "DD-PBE0": 0.42, "r²SCAN": 0.43, "PBEsol": 0.69, "PBEsol on the mesh": 0.68}, "principal_values_in_HSE06_MHz": [-7.76, -7.16, -6.47], "quadrupole_coupling_eQVzz/h_MHz": {"HSE06": -26.1, "DD-PBE0": -25.4, "r²SCAN": -24.5, "PBEsol": -23.3, "PBEsol on the mesh": -23.2}, "η_in_HSE06": 0.3}, {"nucleus": "⁶⁹Ga", "count": 1, "place_Å": "0.86 -0.49 -3.73", "from_the_nearest_atom_with_the_most_spin_Å": 3.86, "neighbours": "4 N at 1.87 to 1.97 Å", "spin_on_each_atom": {"HSE06": -0.002, "DD-PBE0": -0.002, "r²SCAN": -0.002, "PBEsol": -0.001, "PBEsol on the mesh": -0.001}, "spin_in_its_sphere_in_HSE06": {"p": -0.001}, "isotropic_a_MHz": {"HSE06": -4.48, "DD-PBE0": -5.16, "r²SCAN": -7.72, "PBEsol": -10.6, "PBEsol on the mesh": -11.0}, "axial_b_MHz": {"HSE06": 0.19, "DD-PBE0": 0.18, "r²SCAN": 0.17, "PBEsol": 0.04, "PBEsol on the mesh": 0.02}, "principal_values_in_HSE06_MHz": [-4.75, -4.58, -4.1], "axis_of_b_in_HSE06": "0.67 -0.38 -0.64", "quadrupole_coupling_eQVzz/h_MHz": {"HSE06": -26.5, "DD-PBE0": -26.1, "r²SCAN": -25.1, "PBEsol": -24.1, "PBEsol on the mesh": -23.8}, "η_in_HSE06": 0.04}], "agreement_between_methods": {"about": "Each is against HSE06. The overlap is 1 − Σ|s − s′|/Σ(|s| + |s′|) over all atoms, and is 1 where their spins are the same. The counts and the mean are over the shells above that have a principal value of 5 MHz or more in HSE06, and the mean is of the changes' sizes, in the principal value whose axis lies nearest to that of HSE06's largest.", "DD-PBE0": {"overlap_of_the_atoms'_spins": 0.97, "shells_with_the_same_sign_of_a": "7 of 7", "same_strongest_shell": true, "mean_change_in_the_largest_principal_value_percent": 9}, "r²SCAN": {"overlap_of_the_atoms'_spins": 0.94, "shells_with_the_same_sign_of_a": "7 of 7", "same_strongest_shell": true, "mean_change_in_the_largest_principal_value_percent": 24}, "PBEsol": {"overlap_of_the_atoms'_spins": 0.81, "shells_with_the_same_sign_of_a": "7 of 7", "same_strongest_shell": false, "mean_change_in_the_largest_principal_value_percent": 34}}, "host_crystal": {"space_group": "P6_3mc", "primitive_cell_Å": ["3.1839 0.0000 0.0000", "-1.5920 2.7574 0.0000", "0.0000 0.0000 5.1846"], "supercell_matrix": [[3, -1, 1], [-2, -3, 2], [1, -2, -2]], "nearest_image_Å": 12.6}, "run_times": ["a rough start in PBEsol or PBEsol+U, an HSE06 relaxation, and the couplings in HSE06 and then in the three other methods, and in PBEsol on a mesh, in VASP (155 atoms): 6,509 s on 32 vCPUs (Intel Xeon)."]}